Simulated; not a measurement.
{"formula": "CsSmS2", "space_group": "R-3m", "property": "dielectric response", "method": {"name": "r²SCAN perturbation theory for the field, and r²SCAN+rVV10 finite displacements for the vibrations, at 0 K", "program": "our DFT code", "known_error": "In our tests against measurements, in r²SCAN, electronic permittivities of main-group and closed-shell compounds were typically 4% too high (65 crystals), and static ones under 20 were 4% off (85, mostly measured at room temperature), but no tested crystal had 4f in the core without being an oxide."}, "notes": ["The indices and the reflectance, at normal incidence, hold well below the gap and above the vibrations, and the polarisability is by Clausius and Mossotti's relation. A single permittivity is a mean over directions, and the single index and the reflectance follow from the mean electronic permittivity. The principal indices are listed lowest first, and the birefringence is their spread.", "Tensors have x along a and y in the plane of a and b, and a Born tensor is that of the atom at its site's listed position, with a row for each direction of the field.", "The listed frequencies are harmonic, at Γ and transverse, with each degenerate set given once. Stability away from Γ wasn't calculated.", "The remaining notes are on the crystal's structure and ground state.", "Sm is calculated as trivalent, with its 4f electrons held in the core, so their moment and levels are left out. Its PAW file is pslibrary's, regenerated with an added f projector that was set by agreement with VASP.", "Sm's empty 4f level may really lie below the conduction band, and narrow the gap.", "The gap in r²SCAN+rVV10 is usually too narrow, unless a real 4f level lies inside it."], "structure": {"cell": {"a": 4.146, "c": 24.129}, "sites": [["Cs", "3a", 0, 0, 0], ["Sm", "3b", 0, 0, 0.5], ["S", "6c", 0, 0, 0.2288]], "relaxed_in": "r²SCAN+rVV10", "starting_structure": "a calculated one from the Materials Project"}, "values": {"static_permittivity": 12.2, "electronic_permittivity": 4.68, "ionic_permittivity": 7.48, "refractive_index": 2.16, "principal_refractive_indices": [2.052, 2.216, 2.216], "birefringence": 0.165, "reflectance_below_the_gap": 0.135, "electronic_polarisability_Å3_per_formula_unit": 15.7, "static_permittivity_tensor": [[13.9, 0, 0], [0, 13.9, 0], [0, 0, 8.71]], "electronic_permittivity_tensor": [[4.91, 0, 0], [0, 4.91, 0], [0, 0, 4.21]], "born_charges_e": [{"site": "Cs", "mean": 1.43, "tensor": [[1.09, 0, 0], [0, 1.09, 0], [0, 0, 2.1]]}, {"site": "Sm", "mean": 3.65, "tensor": [[4.41, 0, 0], [0, 4.41, 0], [0, 0, 2.12]]}, {"site": "S", "mean": -2.54, "tensor": [[-2.75, 0, 0], [0, -2.75, 0], [0, 0, -2.11]]}], "infrared_active_frequencies_cm-1": [59, 106, 168, 229], "permittivity_that_each_adds": [0.04, 0.78, 5.94, 0.72], "other_optical_frequencies_cm-1": [210, 270], "highest_polar_longitudinal_frequency_cm-1": 287}, "ground_state": {"method": "r²SCAN+rVV10", "program": "our DFT code", "energy_above_hull_meV_per_atom": 0, "magnetic_order_without_4f_moments": "none"}, "notes_on_the_results": {"notes": ["Of the 7.48 that the ions add to the mean permittivity, 5.94 comes from the vibration at 168 cm⁻¹ (kinetic energy 76% S and 23% Sm), 0.78 from that at 106 cm⁻¹ (62% Cs, 25% Sm and 14% S) and 0.72 from that at 229 cm⁻¹ (68% S and 32% Sm). The polar vibrations' mean frequency, weighted by what each adds and taken over inverse squares, is 159 cm⁻¹.", "The lowest optical vibration's kinetic energy is 61% Cs and 34% Sm, and the highest one's 100% S.", "The structure's symmetry forbids piezoelectricity."]}, "run_times": {"this_property": ["Our DFT code, r²SCAN+rVV10 finite-difference Γ-point phonons with their ground state (4 atoms, 196 k-points): 78 s on 16 vCPUs (AMD EPYC).", "Our DFT code, r²SCAN DFPT permittivity and Born charges with their ground state (4 atoms, 196 k-points, 256-point k-mesh for the field's response in a reduced basis, 672-point k-mesh for the sum of the electric susceptibility): 98 s on 4 vCPUs (AMD EPYC).", "Together these used 27 vCPU-minutes."]}}